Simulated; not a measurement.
{"formula": "Y2Ni4CuGe3", "space_group": "P-4m2", "property": "plasma frequency and Fermi velocity", "method": {"name": "r²SCAN", "program": "The DFT code and BoltzTraP2 26.3.1", "known_error": "In our tests on 28 metals, its plasma frequencies missed the measured ones by 13% in the median and were mostly too high, most of all in the magnets Fe and FeSn, at 1.7 and 2.6 times the measured."}, "notes": ["BoltzTraP2 interpolated the bands from 845 irreducible k-points. The sums over the Fermi surface are at 300 K, without spin–orbit coupling. The plasma frequency is Drude's, unscreened. All electrons are taken to have one mean free path λ, which isn't calculated. Correlations that make electrons heavier are left out."], "structure": {"cell": {"a": 4.03, "c": 9.563}, "sites": [["Y", "2g", 0, 0.5, 0.2534], ["Ni", "1a", 0, 0, 0], ["Ni", "1b", 0.5, 0.5, 0], ["Ni", "2g", 0, 0.5, 0.6274], ["Cu", "1c", 0.5, 0.5, 0.5], ["Ge", "1d", 0, 0, 0.5], ["Ge", "2g", 0, 0.5, 0.8687]], "relaxed_in": "r²SCAN", "starting_structure": "a calculated one from the Alexandria database"}, "values": {"plasma_frequency_eV": 4.17, "rms_fermi_velocity_1e5_m_per_s": 4.05, "resistivity_times_mean_free_path_1e-16_ohm_m2": 12.0, "lowest_plasma_frequency_eV": 3.57, "highest_plasma_frequency_eV": 4.43, "resistivity_times_mean_free_path_along_best_axis_1e-16_ohm_m2": 10.5, "resistivity_times_mean_free_path_along_worst_axis_1e-16_ohm_m2": 16.8}, "ground_state": {"method": "r²SCAN", "program": "dft", "energy_above_hull_meV_per_atom": 6, "magnetic_order": "none"}, "notes_on_the_results": {"notes": ["The plasma frequency is 4.43 eV in the ab plane and 3.57 along c, with a root mean square of 4.17. On their own k-mesh, these sums have 0.63 states per eV and atom at the Fermi level.", "The resistivity times λ is 10.5 × 10⁻¹⁶ Ω m² in the ab plane and 16.8 along c, with a harmonic mean of 12.0."]}, "run_times": {"this_property": ["r²SCAN single point with band energies (10 atoms, 294 k-points, bands at 60 k-points): 24 s on 4 vCPUs (AMD EPYC).", "r²SCAN single point with band energies, 6 runs (10 atoms, 294 k-points): from 13 s (bands at 135 k-points) to 33 s (bands at 845 k-points) on 16 vCPUs (AMD EPYC), summing to 2.1 min.", "BoltzTraP2, band interpolation and Boltzmann transport, 4 runs (10 atoms, 8 bands): from 3 s (135 irreducible k-points) to 8 s (845 irreducible k-points) on 4 vCPUs (Intel Xeon), summing to 19 s.", "Together these used 37 vCPU-minutes."]}}